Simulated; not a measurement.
{"formula": "CsClO4", "space_group": "F-43m", "property": "band gap under pressure", "method": {"name": "r²SCAN, from cells of slightly less and more volume with the shape and atoms relaxed, at 0 K", "program": "dft", "known_error": "In our tests of r²SCAN on nine mostly stiff crystals without moments, the gap's dE/d ln V was on average 1.0 eV from the measured one and its dE/dP 7 meV per GPa, though a soft crystal's error per GPa can be many times that."}, "notes": ["The remaining notes are on the crystal's structure and ground state.", "A real form can lie above another if it is made at high pressure or temperature. DFT can also misrank two forms, as r²SCAN puts rutile above anatase, and hcp Co above bcc.", "The gap in r²SCAN is typically 20 to 30% too narrow, by our tests."], "caution": "The crystal's structure or ground state is in some doubt; see the notes after the results.", "structure": {"cell": {"a": 7.895}, "sites": [["Cs", "4a", 0, 0, 0], ["Cl", "4b", 0.5, 0.5, 0.5], ["O", "16e", 0.3939, 0.3939, 0.3939]], "relaxed_in": "r²SCAN", "starting_structure": "a calculated one from the Materials Project"}, "values": {"gap_slope_with_pressure_meV_per_GPa": 154, "gap_slope_with_log_volume_eV": -2.11, "least_direct_gap_slope_with_log_volume_eV": -2.12, "hydrostatic_bulk_modulus_GPa": 13.6}, "measured": ["Measured on CsClO4 (Pnma): bulk modulus 15 GPa."], "ground_state": {"method": "r²SCAN", "program": "dft", "energy_above_hull_meV_per_atom": 32, "band_gap_eV": 6.31, "magnetic_order": "none"}, "notes_on_the_results": {"notes": ["With 2% less and more volume (steps of 0.02 in ln V), and the shape and atoms relaxed, the pressure changes by +0.29 and −0.26 GPa, which is a bulk modulus of 13.6 GPa.", "The r²SCAN gap changes by +42 meV when squeezed and by −42 meV when stretched, so dE/d ln V is −2.11 eV and dE/dP is 154.4 meV per GPa.", "The gap stays direct, so the least direct gap has nearly the same slope.", "The remaining notes are on the crystal's structure and ground state.", "Another structure of this formula, one from the Materials Project in space group Pnma, lies 15 meV per atom below the crystal."]}, "run_times": {"this_property": ["r²SCAN relaxation in a fixed cell, 3 runs (6 atoms, 7×7×7 k-mesh): from 7 s (1 step) to 11 s (3 steps) on 4 vCPUs (AMD EPYC), summing to 27 s.", "r²SCAN single point with band energies, 3 runs (6 atoms, 4×4×4 k-mesh): from 6 s (bands at 21 k-points) to 6 s (bands at 23 k-points) on 4 vCPUs (AMD EPYC), summing to 18 s.", "Together these used 3.0 vCPU-minutes."]}}